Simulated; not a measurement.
{"formula": "LaYPd4Ge2", "space_group": "P-6m2", "property": "electric field gradients and quadrupole couplings", "method": {"name": "r²SCAN", "program": "our DFT code", "known_error": "In our tests on 74 crystals, 83 quadrupole couplings of various elements lay typically 10% from the measured ones, and within 25% four times in five, though small ones can be far off."}, "notes": ["The gradients are for atoms at rest. Vzz is the tensor's principal value of largest size. A coupling is the size of eQVzz/h, for the isotope's tabulated quadrupole moment Q (Stone, IAEA, INDC(NDS)-0833, 2021). A site's number counts its element's sites in the structure's order."], "caution": "Some of these results are doubtful; see the notes after them.", "structure": {"cell": {"a": 4.389, "c": 9.373}, "sites": [["La", "1a", 0, 0, 0], ["Y", "1d", "1/3", "2/3", 0.5], ["Pd", "2g", 0, 0, 0.3325], ["Pd", "2h", "1/3", "2/3", 0.1886], ["Ge", "2i", "2/3", "1/3", 0.263]], "relaxed_in": "r²SCAN", "starting_structure": "a calculated one from the Open Quantum Materials Database"}, "values": {"sites": {"La": {"Vzz_1e21_V_per_m2": -8.73, "asymmetry": 0.0, "Vzz_axis": "along c (towards a neighbouring Pd)", "isotope": "139La", "quadrupole_coupling_size_MHz": 43.5, "highest_NQR_line_MHz": 9.32}, "Y": {"Vzz_1e21_V_per_m2": -3.46, "asymmetry": 0.0}, "Pd1": {"Vzz_1e21_V_per_m2": 4.37, "asymmetry": 0.0, "isotope": "105Pd", "quadrupole_coupling_size_MHz": 69.7, "highest_NQR_line_MHz": 20.9}, "Pd2": {"Vzz_1e21_V_per_m2": 8.27, "asymmetry": 0.0, "isotope": "105Pd", "quadrupole_coupling_size_MHz": 132, "highest_NQR_line_MHz": 39.6}, "Ge": {"Vzz_1e21_V_per_m2": 6.44, "asymmetry": 0.0, "isotope": "73Ge", "quadrupole_coupling_size_MHz": 30.5, "highest_NQR_line_MHz": 5.09}}}, "ground_state": {"method": "r²SCAN", "program": "our DFT code", "energy_above_hull_meV_per_atom": 98, "magnetic_order": "none"}, "notes_on_the_results": {"notes": ["The gradient at Pd1 and Pd2 is what is left of large parts that cancel. In our repeats of gradients over 0.3 × 10²¹ V/m² that passed our other checks, our DFT code's and VASP's sizes differed by over a quarter at 3 of 36 sites of Pd and 12 of 55 of Pt.", "At Y, Pd1, Pd2 and Ge, a coarser mesh of k-points may change the gradient by up to a quarter, or by 0.04 × 10²¹ V/m² where it is small."]}, "run_times": {"this_property": ["Our DFT code, r²SCAN single point with electric field gradients (8 atoms, 3,249 k-points): 25 s on 16 vCPUs (Intel Xeon).", "Our DFT code, r²SCAN single point with electric field gradients (8 atoms, 1,575 k-points): 73 s on 4 vCPUs (Intel Xeon).", "Together these used 12 vCPU-minutes."]}}